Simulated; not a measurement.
{"formula": "MgAg3Ga3", "space_group": "R-3", "property": "plasma frequency and Fermi velocity", "method": {"name": "r²SCAN", "program": "The DFT code and BoltzTraP2 26.3.1", "known_error": "In our tests on 28 metals, its plasma frequencies missed the measured ones by 13% in the median and were mostly too high, most of all in the magnets Fe and FeSn, at 1.7 and 2.6 times the measured."}, "notes": ["BoltzTraP2 interpolated the bands from 9900 irreducible k-points. The sums over the Fermi surface are at 300 K, without spin–orbit coupling. The plasma frequency is Drude's, unscreened. All electrons are taken to have one mean free path λ, which isn't calculated. Correlations that make electrons heavier are left out."], "values": {"plasma_frequency_eV": 5.14, "rms_fermi_velocity_1e5_m_per_s": 9.33, "resistivity_times_mean_free_path_1e-16_ohm_m2": 18.3, "lowest_plasma_frequency_eV": 4.85, "highest_plasma_frequency_eV": 5.68, "resistivity_times_mean_free_path_along_best_axis_1e-16_ohm_m2": 15.5, "resistivity_times_mean_free_path_along_worst_axis_1e-16_ohm_m2": 20.0}, "structure": {"cell": {"a": 7.677, "c": 15.669}, "sites": [["Mg", "6c", 0, 0, 0.1743], ["Ag", "18f", 0.004, 0.3145, 0.5484], ["Ga", "18f", 0.0003, 0.6706, 0.9555]], "relaxed_in": "r²SCAN", "starting_structure": "a calculated one from the Alexandria database"}, "ground_state": {"method": "r²SCAN", "program": "dft", "energy_above_hull_meV_per_atom": 51, "magnetic_order": "none"}, "notes_on_the_results": {"notes": ["The plasma frequency is 4.85 eV in the ab plane and 5.68 along c, with a root mean square of 5.14. On their own k-mesh, these sums have 0.22 states per eV and atom at the Fermi level.", "The resistivity times λ is 20.0 × 10⁻¹⁶ Ω m² in the ab plane and 15.5 along c, with a harmonic mean of 18.3."]}, "run_times": {"this_property": ["r²SCAN single point with band energies, 22 runs (14 atoms, 162 k-points): from 14 s (bands at 56 k-points) to 2.5 min (bands at 1,100 k-points) on 16 vCPUs, summing to 25 min.", "BoltzTraP2, band interpolation and Boltzmann transport, 5 runs (14 atoms, 5 bands): from 6 s (56 irreducible k-points) to 61 s (2,892 irreducible k-points) on 4 vCPUs (AMD EPYC), summing to 96 s.", "BoltzTraP2, band interpolation and Boltzmann transport (14 atoms, 5 bands, 9,900 irreducible k-points): 6.4 min on 32 vCPUs (AMD EPYC).", "Together these used 10 vCPU-hours."]}}